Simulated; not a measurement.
{"formula": "Ag3Bi", "space_group": "P6_3/mmc", "property": "orbital make-up of the electronic states", "method": {"name": "r²SCAN, with Löwdin's projections of the states", "program": "our DFT code", "known_error": "In our tests on 61 crystals, our DFT code and VASP agreed within 0.05 eV on a centre and 1 point on a share nine times in ten, but another choice of orbitals often changes a share by 10 to 60% of itself, and typically moves a centre by 0.1 eV, or by 0.3 for an early metal's d and 0.7 for a metal's p."}, "notes": ["Our DFT code projects the states on free atoms' orbitals, made orthogonal by Löwdin's method, and our own script averages over energy, so counts and shares are approximate.", "A shell's centre is the mean energy of the middle 80% of its filled states, over all its element's atoms, and its marks are the means around their 10% and 90% points. Its count includes its share of the bonds, so a formally empty shell has one too.", "Energies are from the Fermi level, and states are counted down to −12 eV, or −17 for Bi 6s and Bi 6p. A shell may have gaps between its marks, so its centre is a mean and needn't be a level. Weight in a distant band can pull a mark far out, and the centre too.", "Densities of states are of both spins, and are converged to about 5%, except beside narrow peaks and in dips. Those at the Fermi level are averaged over about 0.1 eV, so beside a steep edge they take in its tail.", "The rest of the states lies in shells that aren't named, such as most elements' outer s, or in no orbital, as between the atoms. Most metals' empty p shells aren't projected on, so their neighbours' counts and shares take in part of that weight.", "These states are calculated without spin–orbit coupling, which would split Bi 6p."], "values": {"filled_shells": {"Ag 4d": {"electrons_per_atom": 9.9, "centre_eV": -4.88, "lower_mark_eV": -6.0, "upper_mark_eV": -3.7}, "Bi 6s": {"electrons_per_atom": 1.9, "centre_eV": -11.11, "lower_mark_eV": -12.0, "upper_mark_eV": -4.5}, "Bi 6p": {"electrons_per_atom": 3.8, "centre_eV": -3.16, "lower_mark_eV": -6.2, "upper_mark_eV": -0.5}}, "states_at_the_fermi_level_per_eV_per_atom": 0.27, "mean_states_per_eV_per_atom_in_ranges_from_the_fermi_level": {"−1.5 to 0 eV": 0.32, "−0.3 to 0 eV": 0.32, "0 to 0.3 eV": 0.27, "0 to 1.5 eV": 0.26}, "shares_at_the_fermi_level_percent": {"Bi 6p": 50, "Ag 4d": 11, "Bi 6s": 3, "the rest": 36}, "states_at_the_fermi_level_per_eV_per_atom_of_its_element": {"Ag 4d": 0.041, "Bi 6s": 0.037, "Bi 6p": 0.54}}, "structure": {"cell": {"a": 6.264, "c": 4.835}, "sites": [["Ag", "6h", 0.8447, 0.6894, 0.25], ["Bi", "2c", "1/3", "2/3", 0.25]], "relaxed_in": "r²SCAN", "starting_structure": "a calculated one from the Alexandria database"}, "ground_state": {"method": "r²SCAN", "program": "our DFT code", "energy_above_hull_meV_per_atom": 81, "magnetic_order": "none"}, "notes_on_the_results": {"notes": ["Within 1.5 eV of the Fermi level the density of states, per eV and atom and averaged over about 0.1 eV, is highest (0.38) at −0.30 eV. Within 1.5 eV of the Fermi level it is lowest (0.20) at +1.20 eV."]}, "run_times": {"this_property": ["Our DFT code, r²SCAN single point with density of states (8 atoms, 392 k-points, 2,016-point k-mesh for the density of states): 47 s on 4 vCPUs (AMD EPYC)."]}}